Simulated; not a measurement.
{"formula": "RhIrGe4", "space_group": "C2/c", "property": "relaxed structure and formation energy", "method": {"name": "r²SCAN", "program": "dft", "known_error": "On alloys and other crystals with few anions or none in our tests, it missed measured formation enthalpies by 0.05 eV per atom and volumes by 1.5% on average. Its competing phases and elements may have used any of our builds. Put on one zero, their energies agreed within 0.13 meV per atom in nine of ten, but about one magnetic run in fifty ended in another state."}, "notes": ["A learned potential took the relaxation's first steps, and DFT finished it. No distortion of lower symmetry was looked for, except any that an order of spins or orbitals brings, so the crystal may be unstable against one.", "The values with spin–orbit coupling rest on a further run, with no atom moved. All the others leave it out.", "The hull is built from a list of measured and predicted phases of these elements, in the same method. Most of those were relaxed by a learned potential and then loosely by DFT, which in a few left the potential's cell as it was.", "In our tests the cohesive energies of 22 transition metals missed by 0.4 eV per atom on average, and a compound carries its elements' errors in proportion.", "The states at the Fermi level are averaged over about 0.1 eV.", "A label such as Ge1 counts that element's sites, in the structure's order.", "The formation energy is relative to fcc Rh, fcc Ir and diamond Ge.", "Our list of phases has no other structure of this formula, so none was compared."], "structure": {"cell": {"a": 8.343, "b": 8.343, "c": 7.215, "beta": 125.06}, "sites": [["Rh", "4e", 0, 0.1248, 0.25], ["Ir", "4e", 0, 0.625, 0.25], ["Ge", "8f", 0.1249, 0.1244, 0.9999], ["Ge", "8f", 0.1263, 0.3742, 0.4998]], "relaxed_in": "r²SCAN", "before_relaxation": {"source": "a calculated one from the Alexandria database", "space_group": "C2/c", "cell": {"a": 8.404, "b": 8.46, "c": 7.205, "beta": 123.96}, "sites": [["Rh", "4e", 0, 0.1248, 0.25], ["Ir", "4e", 0, 0.6254, 0.25], ["Ge", "8f", 0.1281, 0.1244, 0.9985], ["Ge", "8f", 0.129, 0.3744, 0.498]]}}, "values": {"formation_energy_eV_per_atom": -0.246, "energy_above_hull_meV_per_atom": 73, "cohesive_energy_eV_per_atom": 4.93, "band_gap_eV": 0.0, "states_at_fermi_level_per_eV_per_atom": 0.39, "unenhanced_sommerfeld_coefficient_mJ_per_K2_per_mol_of_atoms": 0.93, "density_g_per_cm3": 9.46, "volume_Å3_per_atom": 17.13, "magnetic_order": "none", "formation_energy_with_spin_orbit_eV_per_atom": -0.242, "band_gap_with_spin_orbit_eV": 0.0, "states_at_fermi_level_with_spin_orbit_per_eV_per_atom": 0.4, "dimensions_of_bonding": 3, "is_polar": false, "nearest_neighbours_Å": {"Rh–Ge": 2.55, "Ir–Ge": 2.56}, "neighbours": {"Rh": "8 Ge at 2.55 Å [cube]", "Ir": "8 Ge at 2.56 Å [cube]", "Ge1": "2 Rh at 2.55 Å, 2 Ir at 2.56 Å and 6 Ge (2 at 2.94, 1 at 2.95 and 3 at 2.96 Å)", "Ge2": "2 Rh at 2.55 Å, 2 Ir at 2.56 Å and 6 Ge at 2.92 to 2.98 Å"}, "lowest_mixture_of_other_formulas": [{"formula": "Ir4Ge5", "space_group": "P-4c2", "share_of_atoms": 0.375, "formation_energy_eV_per_atom": -0.355, "structure_is_from": "the Materials Project"}, {"formula": "RhGe", "space_group": "Pnma", "share_of_atoms": 0.333, "formation_energy_eV_per_atom": -0.558, "structure_is_from": "the Materials Project"}, {"formula": "Ge", "share_of_atoms": 0.292}], "energy_above_that_mixture_meV_per_atom": 73}, "notes_on_the_results": {"notes": ["The crystal's structure is within 0.1 Å of space group I4_1/amd.", "No lower state came from starting with parallel or opposed spins."]}, "run_times": {"relaxation_and_ground_state": ["The learned potential PET-MAD, first guess at the structure, which DFT may not use (12 atoms): 12 s on 4 vCPUs (AMD EPYC).", "r²SCAN single point, 5 runs (12 atoms): from 8 s (147 k-points, light settings) to 10 s (180 k-points, light settings) on 4 vCPUs (AMD EPYC), summing to 47 s.", "r²SCAN single point, 8 runs (spin-polarised, light settings): from 8 s (12 atoms, 147 k-points) to 37 s (24 atoms, 90 k-points) on 16 vCPUs (AMD EPYC), summing to 2.4 min.", "r²SCAN relaxation, 2 runs (12 atoms): 23 s (200 k-points, 7 steps) and 32 s (420 k-points, 5 steps) on 16 vCPUs (AMD EPYC).", "r²SCAN single point with band energies (12 atoms, 245 k-points, bands at 334 k-points): 24 s on 16 vCPUs (AMD EPYC).", "r²SCAN single point with density of states (12 atoms, 100 k-points, 800-point k-mesh for the density of states): 11 s on 16 vCPUs (AMD EPYC).", "r²SCAN+SOC single point with density of states (12 atoms, 100 k-points, 800-point k-mesh for the density of states): 1.9 min on 16 vCPUs (Intel Xeon).", "Together these used 95 vCPU-minutes."]}}